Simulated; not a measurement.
{"formula": "Rb2MnBr4", "space_group": "I4/mmm", "property": "band gap and magnetic moments under pressure", "method": {"name": "r²SCAN+U+rVV10 (U = 1.7 eV on Mn), from cells of slightly less and more volume with the shape and atoms relaxed, at 0 K", "program": "dft", "known_error": "In our tests of r²SCAN on nine mostly stiff crystals without moments, the gap's dE/d ln V was on average 1.0 eV from the measured one and its dE/dP 7 meV per GPa, though a soft crystal's error per GPa can be many times that, and those tests say nothing of a magnet's slopes."}, "notes": ["The remaining notes are on the crystal's structure and ground state.", "In our tests on five chlorides and bromides, the gap in r²SCAN with a U was up to 1.5 eV too narrow.", "r²SCAN+U+rVV10 can choose the wrong magnetic order, or give one to a crystal that really has none."], "caution": "Some of these results are doubtful; see the notes after them.", "values": {"gap_slope_with_pressure_meV_per_GPa": 100, "gap_slope_with_log_volume_eV": -2.1, "least_direct_gap_slope_with_log_volume_eV": -0.16, "log_moment_slope_with_log_volume": 0.09, "hydrostatic_bulk_modulus_GPa": 21.0}, "structure": {"cell": {"a": 5.307, "c": 16.857}, "sites": [["Rb", "4e", 0, 0, 0.3596], ["Mn", "2a", 0, 0, 0], ["Br", "4c", 0, 0.5, 0], ["Br", "4e", 0, 0, 0.1596]], "relaxed_in": "r²SCAN+U+rVV10 (U = 1.7 eV on Mn)", "starting_structure": "a calculated one from the Materials Project"}, "ground_state": {"method": "r²SCAN+U+rVV10", "program": "dft", "energy_above_hull_meV_per_atom": 10, "band_gap_eV": 3.99, "magnetic_order": "antiferromagnetic"}, "notes_on_the_results": {"notes": ["With 2% less and more volume (steps of 0.02 in ln V), and the shape and atoms relaxed, in the same magnetic order, the pressure changes by +0.44 and −0.39 GPa, which is a bulk modulus of 21.0 GPa. Each 1% of volume changes a by 0.35% and c by 0.30%.", "The r²SCAN+U+rVV10 gap changes by +42 meV when squeezed and by −42 meV when stretched, so dE/d ln V is −2.10 eV and dE/dP is 100.3 meV per GPa.", "The least direct gap changes by +2 meV when squeezed and by −4 meV when stretched, so its dE/d ln V is −0.16 eV and its dE/dP is 7.6 meV per GPa.", "The integral of the spin density's size, which is 0.70 μB per atom, changes by −0.18% when squeezed and by +0.17% when stretched, so d ln m/d ln V is 0.09.", "A slope of under 1 eV in the volume is within the method's error, so even its sign is unsure."]}, "run_times": {"this_property": ["r²SCAN+U+rVV10 relaxation in a fixed cell, 8 runs (14 atoms, 90 k-points, spin-polarised): from 14 s (2 steps) to 26 s (4 steps) on 16 vCPUs (AMD EPYC), summing to 2.6 min.", "r²SCAN+U+rVV10 single point with band energies, 3 runs (14 atoms, 90 k-points, spin-polarised): from 13 s (bands at 30 k-points) to 18 s (bands at 24 k-points) on 16 vCPUs (AMD EPYC), summing to 48 s.", "Together these used 55 vCPU-minutes."]}}